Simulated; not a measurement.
{"material": "amorphous Si₆₁Al₁₅Mg₁₃B₁₁ oxynitride with 46% N", "nominal_atomic_percent": {"Al": 6.21, "B": 4.56, "Mg": 5.38, "N": 26.95, "O": 31.64, "Si": 25.26}, "how_its_cells_were_made": "The learned potential PET-MAD-S 1.6 cooled 6 melts of about 99 atoms (starting temperature 4100 to 4300 K) at 110 to 120 K/ps, with its pressure corrected to DFT's, to 45% of their starting temperature, and then to 300 K in a few ps. VASP, in r²SCAN+rVV10 without spin, then relaxed each glass's atoms and volume at 0 K. Springs kept the hot anions from pairing. So fast a quench leaves more disorder than a real glass has, and the composition may really crystallise or unmix.", "cell": "Number 3 of 6. One cell's values scatter about the glass's.", "atoms_in_the_cell": {"Al": 6, "B": 5, "Mg": 5, "N": 27, "O": 31, "Si": 25}, "structure": {"method": "A learned potential's quench, last relaxed in r²SCAN+rVV10 by our DFT code.", "cubic_cell_side_angstrom": 10.482, "positions_angstrom": {"Al": [[4.67, 9.11, 3.26], [0.78, 5.49, 9.86], [9.66, 10.03, 4.73], [8.5, 8.82, 6.97], [1.07, 9.4, 7.2], [10.05, 7.92, 9.58]], "B": [[5.73, 6.73, 2.38], [6.16, 8.74, 8.52], [4.02, 6.09, 1.06], [0.38, 1.48, 8.1], [4.93, 4.48, 6.73]], "Mg": [[9.87, 3.93, 4.19], [7.03, 1.88, 0.63], [2.27, 5.84, 7.18], [0.98, 6.04, 2.8], [6.4, 0.06, 5.88]], "N": [[2.46, 2.51, 5.38], [7.86, 0.31, 10.1], [6.07, 5.14, 6.11], [1.72, 1.6, 1.62], [0.4, 0.79, 4.17], [5.08, 5.52, 1.96], [4.92, 3.15, 6.14], [4.08, 6.05, 10.09], [5.35, 2.6, 1.42], [1.14, 1.64, 9.33], [0.36, 4.11, 0.55], [0.88, 0.73, 6.92], [1.2, 7.3, 10.03], [4.15, 5.25, 7.73], [2.93, 3.57, 0.15], [8.97, 8.98, 3.4], [9.77, 9.33, 8.4], [3.75, 0.96, 10.35], [4.36, 0.15, 6.36], [2.53, 8.12, 6.63], [10.23, 2.98, 5.87], [8.33, 7.0, 6.85], [4.88, 8.21, 8.11], [7.03, 6.94, 3.05], [8.52, 4.52, 7.4], [9.36, 1.75, 8.1], [9.7, 6.32, 3.99]], "O": [[8.3, 3.13, 0.24], [5.08, 7.91, 2.03], [3.28, 1.99, 7.9], [8.35, 10.18, 5.83], [7.96, 4.54, 4.51], [7.47, 2.49, 6.02], [9.02, 8.43, 0.57], [6.49, 6.13, 8.6], [1.88, 4.79, 8.72], [10.19, 0.02, 1.63], [1.22, 4.36, 3.73], [7.03, 9.51, 1.76], [2.6, 9.87, 8.37], [6.94, 9.46, 7.66], [10.35, 8.65, 5.84], [9.79, 6.22, 8.99], [8.76, 4.98, 2.09], [2.45, 9.39, 0.83], [2.78, 6.64, 1.64], [3.64, 3.82, 3.27], [9.76, 2.58, 2.46], [4.91, 3.42, 9.31], [0.66, 7.98, 2.01], [3.84, 0.02, 2.65], [0.38, 6.17, 6.53], [6.61, 8.42, 9.79], [4.05, 7.97, 4.4], [2.95, 5.56, 5.29], [6.24, 9.44, 4.12], [6.1, 3.37, 3.71], [1.46, 7.33, 4.35]], "Si": [[4.9, 6.52, 8.68], [8.93, 0.35, 8.86], [7.2, 5.7, 7.2], [9.49, 5.89, 7.42], [4.34, 2.59, 0.12], [7.54, 9.31, 0.27], [2.88, 7.27, 5.14], [3.76, 9.25, 7.23], [1.94, 7.89, 0.9], [7.32, 8.67, 3.17], [0.32, 1.27, 2.54], [9.86, 8.98, 1.99], [8.22, 5.77, 3.45], [8.87, 2.91, 6.84], [0.03, 7.12, 5.15], [9.33, 3.71, 1.24], [5.09, 3.82, 2.53], [0.88, 1.78, 5.56], [3.55, 4.5, 9.28], [1.45, 2.77, 0.3], [2.71, 0.95, 8.98], [2.61, 3.99, 4.46], [6.51, 3.68, 5.25], [3.8, 1.86, 6.36], [2.99, 0.39, 1.34]]}}, "density": {"method": "The volume that VASP's r²SCAN+rVV10 gave after the learned potential's quench.", "known_error": "It was 4% from the measured density (root mean square) in 45 oxide glasses and dense films.", "g_per_cm3": 2.76}, "thermal_conductivity": {"method": "Calculated by the harmonic theory of Allen and Feldman, in r²SCAN+rVV10 without spin, by our plane-wave PAW DFT code. That relaxed the cell's atoms again at its volume, to 0.003 eV/Å, and found its force constants by perturbation theory, at 500 eV and Γ. They were interpolated to 4×4×4 wavevectors, with the long-ranged forces of the Born charges. A mode's diffusivity sums its couplings to the others by the heat flux, and we gave that sum's delta function a Gaussian's standard deviation of 1.7 meV, which is four spacings of the lower half of the modes. The modes have Bose–Einstein statistics, and the structure is frozen at every temperature. Anharmonicity, the long free paths of sound waves, any electrons' heat and a film's interfaces are left out.", "known_error": "It usually reads low, and it failed its check on films. For about 55 bulk oxide glasses at room temperature, it gave a median 0.8 of the measured value, and 0.65 to 1.1 for eight in ten. About a quarter of those were measured as diffusivities, which we multiplied by our own heat capacities. For 19 oxide and nitride films the median was 0.8 too, but that range was 0.5 to 1.6, and it predicted the changes between one laboratory's films no better than assuming none. In–Zn and In–Ga–Zn oxides read 0.45 to 0.75, and no oxide of Hf or Zr could be checked. Other temperatures are nearly unchecked, and the cold values can be much lower still, as Si₃N₄'s was at 100 K.", "at_300_k_w_per_m_k": 1.13, "along_x_y_and_z_at_300_k_w_per_m_k": [1.23, 1.13, 1.03], "by_temperature_w_per_m_k": {"100 K": 0.437, "150 K": 0.689, "200 K": 0.881, "250 K": 1.02, "300 K": 1.13, "400 K": 1.28, "500 K": 1.37, "600 K": 1.42}}, "dielectric_response": {"method": "Perturbation theory in r²SCAN+rVV10 by our DFT code, on a shifted 2×2×2 mesh, with the ions' part from the harmonic modes at Γ. One soft mode can dominate that part in a cell.", "known_error": "These weren't themselves checked against measurements. In 356 oxide cells both constants were a median 2% above those of a method in VASP, whose static constant erred by about 25% against measured oxides. That one was 1.6 to 1.8 times too high for five of nine films with much La or Zr, and only 0.4 to 0.6 of the four highest measured constants, those of Nb₂O₅, SrTa₂O₆, LaLuO₃ and a bismuth borate.", "electronic_dielectric_constant": 3.16, "static_dielectric_constant": 7.21, "mean_born_charges_e": {"Al": 2.69, "B": 2.1, "Mg": 2.1, "N": -2.19, "O": -1.88, "Si": 3.2}}, "run_times": ["r²SCAN+rVV10 relaxation, perturbation theory with a field and Allen–Feldman sums in our DFT code (99 atoms): 368 s on 16 vCPUs (AMD EPYC)."]}